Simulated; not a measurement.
{"title": "HF breaking the Si–O back bond of (*O)₃Si(NH₂), with H₂O as the proton's relay, on α-cristobalite SiO₂(101) with 4.9 single silanols per nm²", "sort": "cleavage of a back bond", "process": "chemical etching, by neutral molecules or atoms in a vacuum, with no ions, light or solvent", "equation": "(*O)₃Si(NH₂) + HF(g) + H₂O(g) → (*O)₂SiF(NH₂) + *OH + H₂O(g)", "notation": "A star marks an atom that is bound to the rest of the solid, a dot a dangling bond, and (g) one molecule or atom in the gas.", "surface": "α-cristobalite SiO₂(101) with 4.9 single silanols per nm². On the reacting Si atom, NH₂ took the place of OH.", "molecules": ["HF, hydrogen fluoride", "H₂O, water"], "series": [{"series": "A molecule breaks one of a surface atom's bonds (the etchant: HF; the surface: α-cristobalite SiO₂(101) with 4.9 single silanols per nm²; the site: 1; the bond: to *O (a back bond); the atom's end groups: (NH₂); the atom's bonds to the solid: 3)", "what_changes": "the proton's relay", "here": "H₂O"}, {"series": "A molecule breaks one of a surface atom's bonds (the etchant: HF; the proton's relay: H₂O; the surface: α-cristobalite SiO₂(101) with 4.9 single silanols per nm²; the site: 1; the bond: to *O (a back bond); the atom's bonds to the solid: 3)", "what_changes": "the atom's end groups", "here": "(NH₂)"}, {"series": "A molecule breaks one of a surface atom's bonds (the etchant: HF; the proton's relay: H₂O; the atom's end groups: (NH₂); the atom's bonds to the solid: 3; the kind of bond: one to the solid)", "what_changes": "the surface and its site, and where an atom has unlike bonds the one that breaks", "here": "α-cristobalite SiO₂(101) with 4.9 single silanols per nm²; site 1; (*O)₃Si(NH₂); bond to *O (a back bond)"}], "method": {"slab": "The slab was cut from the bulk crystal, with two sheets of tetrahedra. Its lowest layers are held at the bulk's places, and their cut bonds are capped with H. Its top was annealed with the learned potential PET-MAD-S 1.6, and r²SCAN+rVV10 then chose among several forms. For this record DFT relaxed all but the 40 held atoms of the slab's 113 (Si₃₂NH₁₇O₆₃), in a periodic cell of 12.86 by 12.86 Å at 99° (1.63 nm²) that is 22.5 Å high. The cell's sides and the held atoms' places were set beforehand, with our DFT code, another plane-wave PAW code.", "dft": "Plane-wave PAW DFT in VASP 6.6.1, with a cutoff of 500 eV, the Γ point alone, Gaussian smearing of 0.01 eV and a dipole correction. Each gas is one molecule in a box, at the same cutoff. The PAW datasets are VASP's F_GW_new, H_GW, N_GW_new, O_GW_new and Si, whose projectors are applied in real space on slabs. Structures were converged on r²SCAN+rVV10's own forces, to 0.03 eV/Å unless a doubt says otherwise, by our optimiser, in which a learned potential only chooses the next point. Each energy is then a single point from a fresh start, with its total moment held at a whole number. Where a closed shell on a slab had orbitals that polarise easily, or a narrow gap, a start with opposed moments was tried too, and a triplet if that won, if the gap was narrow or, in r²SCAN+rVV10, if one atom had filled and empty levels close together. A molecule with a small gap was tried at other total moments. Other methods began from r²SCAN+rVV10's moments, and on a slab kept an open shell's total. The lowest state is given, and that search can miss a lower one. The values in HSE06-D3(BJ), rev-vdW-DF2 and RPBE are such single points on r²SCAN+rVV10's structures, and not those methods' own minima or saddles. RPBE has no dispersion term, so can put a state that dispersion binds, as it does a large adsorbed molecule, far too high. Short launches in RPBE start each run, seed its spins, and print the charges of r²SCAN+rVV10's orbitals, which they then hold still. Their energies and forces, of which VASP can warn, aren't used. HSE06's exact exchange is on VASP's coarser grid (PRECFOCK = Fast), which by an estimate puts about 1% of such cases off by 0.02 to 0.05 eV, or over 10% of a small value.", "search": "Paths were searched with the potential PET-MAD (PET-MAD-S 1.6, learned from r²SCAN without spin), with D3(BJ) added. From 3 choices of reacting atoms it relaxed 179 poses with the bonds half made, tried to climb from 27 of them to saddles, and drove the bonds from 16 other starts, and found 38 paths, repeats included. 5 of the lowest paths were then tried in DFT. The record gives one that runs downhill from the gas if there is one, and otherwise the lowest, preferring those without side reactions. Each saddle has a negative curvature in DFT, and was followed down on both sides. A lower path, or another reaction altogether, may exist. Any barrier between the gas and the path's start wasn't searched for in DFT. Beside those counts, a second search from 39 new starts, with another learned potential, offered DFT two further paths. Adsorbed forms were then sought again, by 350 relaxations on PET-MAD, this time also keeping those in which a proton passes to a base. Some began on the nearby NH₂ groups, which was only tried for hydrogen halides. DFT relaxed 3 of the new forms. DFT also relaxed an adsorbed form that an earlier search had met on this surface, for this step or another. That gave the adsorbed complex.", "clusters": "A value “on a cluster” is the slab's in HSE06-D3(BJ), plus the named method's less HSE06-D3(BJ)'s on H10FNO4Si2, which is cut from each structure around the reacting atoms, with H on its 5 cut bonds. A gas is its own cluster. Those runs are PySCF's, all-electron and scalar-relativistic (X2C), with density fitting and no counterpoise correction. The functionals are in x2c-TZVPPall with added diffuse functions, and the VV10 and rVV10 terms are evaluated on densities that were converged without them. CCSD(T) is on restricted Hartree–Fock orbitals in x2c-TZVPPall, with a frozen core, and without the empty natural orbitals that MP2 and HSE06 hardly fill. MP2 adds those orbitals and the step to x2c-QZVPPall with diffuse functions, without extrapolating. Whatever the cluster leaves out, such as most of a molecule's binding by dispersion, stays the hybrid's. As a test of the cut, the change from r²SCAN+rVV10 to HSE06-D3(BJ) in the barrier differs by 0.01 eV between cluster and slab, or 1% of that value. In six steps of deposition, ωB97M-V's values on a cluster lay a mean 0.07 eV (6%) from its values on the whole slab in our DFT code, mostly binding more, and 0.19 eV (25%) for one adsorption.", "zero_point_terms": "They are harmonic, from the vibrations of 13 atoms at and around the reacting bonds, with all the others held. DFT's are from central differences of 0.03 Å, which soften the turning of an X–H, so that a free H₂'s or HF's reads up to about 200i cm⁻¹. "}, "known_errors": ["Where 17 saddles from the same search were set against experiments, mostly for small molecules on silicon and metals, r²SCAN+rVV10's energy from the gas was off by 0.38 eV on average (70% of their mean size), and too low in 16. Against seven measured activation energies of eliminations from silanes, halodisilanes and germanes in the gas, r²SCAN+rVV10 with zero-point terms was off by 0.18 eV on average (8%), and missed our mark on the changes between like reactions (0.28 eV off, or about 100% of their mean size). On those molecules ωB97M-V (7%) and CCSD(T) (5%) met our marks. The highest step of one atom's removal didn't predict the measured activation energies of eight whole etches of Si and SiO₂, and missed our mark. Three of those, all by halogens or their atoms, had a stage for which no path to a stable product was found, and the other five were off by 0.8 eV on average (about 80%). These checks, and any counts of repeated searches, are from calculations in our DFT code, another code. The quickest 26 of 28 steps that were searched afresh in both codes had the same sort of outcome, though in one a search found only a part of the path. Their r²SCAN+rVV10 barriers and other energies differed by a mean 0.018 eV (under 2%), and by at most 0.05 eV but for two reaction energies (0.13 and 0.28 eV), whose searches probably found different products. The other 2 weren't compared.", "In a random 44 steps with a whole barrier, a harder search from another seed moved that by a mean 0.04 eV (3%), and lowered no highest saddle by over 0.05 eV, but in two it found only a barrier 0.3 or 0.5 eV (5 or 48%) higher. Of eight with a partial or stray path, it lowered one by 1.05 eV (75% of those barriers' mean). Of 11 with no barrier, it gave a saddle in one. ", "Energies are electronic ones, extrapolated to no smearing, with no zero-point, thermal or entropy terms and no spin–orbit coupling. They hold for this slab and coverage, and the slab's size wasn't varied for this case.", "A lower adsorbed form may still lie nearby. "], "doubts": ["Some of these results are doubtful; see the notes after them."], "reacting_bonds": {"mechanism_searched": "The reacting Si atom gains F, and the O atom from which it parts gains H. The proton goes by way of H₂O, which takes it and gives up one of its own.", "site_and_mechanism": "by a relay", "bonds_to_form": ["Si81–F114", "O116–H115", "O85–H117"], "bonds_to_break": ["F114–H115", "O116–H117", "Si81–O85"]}, "outcome": "Two saddles were found on the path. The step's largest rise is from the adsorbed complex to the products apart.", "values": [{"quantity": "barrier", "definition": "The energy of saddle 2 less that of the adsorbed complex. It's the path's largest rise from a minimum to a later saddle. The path itself starts 0.36 eV above the latter, and no barrier between those two was calculated. Each method takes its own largest such value, among the sound states that it calculated, so in CCSD(T) on a cluster and ωB97M-V on a cluster it's from the adsorbed complex to saddle 1.", "eV": {"r²SCAN+rVV10": 1.34, "CCSD(T) on a cluster": 1.4, "HSE06-D3(BJ)": 1.45, "rev-vdW-DF2": 1.4, "RPBE": 1.66, "ωB97M-V on a cluster": 1.34}, "agreement": "The slab's 3 methods with dispersion span 0.11 eV, or 8% of r²SCAN+rVV10's value.", "zero_point_term_to_add_eV": {"r²SCAN+rVV10": 0.05}}, {"quantity": "saddle's energy from the gas", "definition": "The energy of saddle 2 less that of the reactants apart. It's negative where the saddle lies below the gas's level. Each method takes its own largest such value, among the sound states that it calculated, so in CCSD(T) on a cluster and ωB97M-V on a cluster it's from the reactants apart to saddle 1.", "eV": {"r²SCAN+rVV10": -0.31, "CCSD(T) on a cluster": 0.0, "HSE06-D3(BJ)": -0.1, "rev-vdW-DF2": -0.13, "RPBE": 0.68, "ωB97M-V on a cluster": -0.13}, "agreement": "The slab's 3 methods with dispersion agree on the sign, and span 0.21 eV, or 68% of r²SCAN+rVV10's value. RPBE, without dispersion, has the opposite sign to r²SCAN+rVV10.", "zero_point_term_to_add_eV": {"r²SCAN+rVV10": 0.23}}, {"quantity": "reverse barrier", "definition": "The energy of saddle 2 less that of the path's end. It's the largest such rise on the way back from the path's end. Each method takes its own largest such value, among the sound states that it calculated, so in CCSD(T) on a cluster and ωB97M-V on a cluster it's from the path's end to saddle 1.", "eV": {"r²SCAN+rVV10": 0.05, "CCSD(T) on a cluster": 0.14, "HSE06-D3(BJ)": 0.08, "rev-vdW-DF2": 0.01, "RPBE": 0.04, "ωB97M-V on a cluster": 0.08}, "agreement": "The slab's 3 methods with dispersion span 0.07 eV.", "zero_point_term_to_add_eV": {"r²SCAN+rVV10": 0.0}}, {"quantity": "largest rise", "definition": "Each method's own largest rise from one state to a later one, between the reactants and the products, among the states that it calculated. In r²SCAN+rVV10 it's from the adsorbed complex to the products apart. In r²SCAN+rVV10 its surface after the step lies 0.73 eV above the lowest product found, so a better way to the gas may need up to that much less.", "eV": {"r²SCAN+rVV10": 1.81, "CCSD(T) on a cluster": 1.74, "HSE06-D3(BJ)": 1.85, "rev-vdW-DF2": 1.87, "RPBE": 1.86, "ωB97M-V on a cluster": 1.77}, "agreement": "The slab's 3 methods with dispersion span 0.06 eV, or 3% of r²SCAN+rVV10's value.", "zero_point_term_to_add_eV": {"r²SCAN+rVV10": -0.06}}, {"quantity": "adsorption energy", "definition": "The energy of the adsorbed complex less that of the reactants apart. It's negative where the gas binds, and includes a proton's move to a base. Only places near the reacting sites were searched.", "eV": {"r²SCAN+rVV10": -1.65, "CCSD(T) on a cluster": -1.41, "HSE06-D3(BJ)": -1.55, "rev-vdW-DF2": -1.53, "RPBE": -0.99, "ωB97M-V on a cluster": -1.47}, "agreement": "The slab's 3 methods with dispersion agree on the sign, and span 0.12 eV, or 7% of r²SCAN+rVV10's value. RPBE, without dispersion, has the same sign as r²SCAN+rVV10.", "zero_point_term_to_add_eV": {"r²SCAN+rVV10": 0.17}}, {"quantity": "reaction energy", "definition": "The energy of the products apart less that of the reactants apart. It's negative where the step releases energy. The surface after was relaxed from this path's end, and may not be in its lowest form.", "eV": {"r²SCAN+rVV10": 0.16, "CCSD(T) on a cluster": 0.33, "HSE06-D3(BJ)": 0.3, "rev-vdW-DF2": 0.33, "RPBE": 0.87, "ωB97M-V on a cluster": 0.3}, "agreement": "The slab's 3 methods with dispersion agree on the sign, and span 0.17 eV, or 106% of r²SCAN+rVV10's value. RPBE, without dispersion, has the same sign as r²SCAN+rVV10.", "zero_point_term_to_add_eV": {"r²SCAN+rVV10": 0.12}}, {"quantity": "reaction energy to the lowest product found", "definition": "The same equation's energy, to the lowest product found, which another step's search on this surface had reached, and DFT relaxed again here. No path to that product was calculated. This case's series take this value. Its route or site: by a relay. In it O57 is bonded to H117 and Si53; Si81 is bonded to F114, O78, O85 and N111; F114 is bonded to Si81; H117 is bonded to O57.", "eV": {"r²SCAN+rVV10": -0.57, "HSE06-D3(BJ)": -0.42, "rev-vdW-DF2": -0.46, "RPBE": -0.15}, "agreement": "The slab's 3 methods with dispersion agree on the sign, and span 0.15 eV, or 26% of r²SCAN+rVV10's value. RPBE, without dispersion, has the same sign as r²SCAN+rVV10."}, {"quantity": "reaction energy before anything leaves", "definition": "The energy of the path's end less that of the reactants apart.", "eV": {"r²SCAN+rVV10": -0.36, "CCSD(T) on a cluster": -0.15, "HSE06-D3(BJ)": -0.18, "rev-vdW-DF2": -0.15, "RPBE": 0.64, "ωB97M-V on a cluster": -0.21}, "agreement": "The slab's 3 methods with dispersion agree on the sign, and span 0.21 eV, or 58% of r²SCAN+rVV10's value. RPBE, without dispersion, has the opposite sign to r²SCAN+rVV10.", "zero_point_term_to_add_eV": {"r²SCAN+rVV10": 0.23}}, {"quantity": "desorption energy of what leaves", "definition": "The energy of the products apart less that of the path's end. It includes the surface's relaxation afterwards, and no barrier to it was searched for. In r²SCAN+rVV10 its surface after the step lies 0.73 eV above the lowest product found, so a better way to the gas may need up to that much less.", "eV": {"r²SCAN+rVV10": 0.52, "CCSD(T) on a cluster": 0.48, "HSE06-D3(BJ)": 0.48, "rev-vdW-DF2": 0.48, "RPBE": 0.23, "ωB97M-V on a cluster": 0.51}, "agreement": "The slab's 3 methods with dispersion agree on the sign, and span 0.04 eV, or 8% of r²SCAN+rVV10's value. RPBE, without dispersion, has the same sign as r²SCAN+rVV10.", "zero_point_term_to_add_eV": {"r²SCAN+rVV10": -0.11}}], "notes": ["In the adsorbed complex a proton is already shared or has passed to a base, and no other bond has changed. That is the lowest state found before the highest saddle.", "No rate is given, since the barrier or the vibrations that were calculated don't support one."], "states": {"about": "All of these are r²SCAN+rVV10's, unless a key names another method. An atom's number is its place in the cell, and a bonded neighbour is any atom within about 1.3 times the sum of the covalent radii, which at a saddle can be a mere contact. Energies count from the surface before the step, with any arriving gas far away. An imaginary wavenumber is from DFT's curvature along a direction that the optimiser's model gave, so its size is roughly a lower limit. Stiff vibrations are the harmonic ones above 1300 cm⁻¹, of the atoms around the reacting bonds alone. A slab's gap and edges are those of the whole thin slab at its k-points, surface states and underside included, so they aren't the material's own. Where a molecule has no bound empty level, its LUMO is a state of its box. The dipole is the whole cell's, and is positive where its positive end is on top. Bader's charges are from VASP's smooth valence density, in basins that critic2 found, and in tests lay up to 0.23 e from those of our DFT code (about 6% of Si's, and 10% of H's). ", "in_order": [{"state": "the surface before the step", "is": "a minimum", "lengths_Å": {"Si81–O85": 1.62}, "stiff_vibrations_per_cm": [1583, 3483, 3585], "bonded_neighbours_Å": {"Si81": "O85 1.62, O57 1.62, O78 1.63, N111 1.71", "O85": "Si61 1.62, Si81 1.62"}, "bader_charges_e": {"Si81": 3.21, "O85": -1.62}, "gap_eV": {"r²SCAN+rVV10": 6.04, "HSE06-D3(BJ)": 6.97}, "band_edges_from_the_vacuum_eV": {"r²SCAN+rVV10": {"highest_filled": -7.46, "lowest_empty": -1.41}, "HSE06-D3(BJ)": {"highest_filled": -8.25, "lowest_empty": -1.28}}, "dipole_e_Å": 0.07, "angles_deg": {"Si81–O85–Si61": 141}}, {"state": "the first arriving gas", "is": "a molecule of HF", "lengths_Å": {"F114–H115": 0.92}, "stiff_vibrations_per_cm": [4055], "bonded_neighbours_Å": {"F114": "H115 0.92", "H115": "F114 0.92"}, "bader_charges_e": {"F114": -0.77, "H115": 0.77}, "homo_lumo_gap_eV": {"r²SCAN+rVV10": 9.72, "HSE06-D3(BJ)": 10.73}}, {"state": "the second arriving gas", "is": "a molecule of H₂O", "lengths_Å": {"O116–H117": 0.96}, "stiff_vibrations_per_cm": [1629, 3778, 3882], "bonded_neighbours_Å": {"O116": "H117 0.96, H118 0.96", "H117": "O116 0.96"}, "bader_charges_e": {"O116": -1.25, "H117": 0.62}, "homo_lumo_gap_eV": {"r²SCAN+rVV10": 7.19, "HSE06-D3(BJ)": 7.95}}, {"state": "the adsorbed complex", "is": "a minimum off the path, the lowest that was found before the step's heavy atoms react, which may lie at another site", "energy_eV": -1.65, "lengths_Å": {"O116–H115": 0.99, "F114–H115": 4.05, "O116–H117": 7.38, "H117–N111": 1.02, "F114–H112": 1.11}, "bonded_neighbours_Å": {"N111": "H117 1.02, H113 1.02, H112 1.35, Si81 1.77", "H112": "F114 1.11, N111 1.35", "F114": "H112 1.11", "H115": "O116 0.99", "O116": "H118 0.96, H115 0.99", "H117": "N111 1.02"}, "bader_charges_e": {"N111": -1.63, "H112": 0.66, "F114": -0.79, "H115": 0.68, "O116": -1.31, "H117": 0.49, "sum over the atoms from the gas": -0.27}, "gap_eV": {"r²SCAN+rVV10": 6.51, "HSE06-D3(BJ)": 7.5}, "dipole_e_Å": 0.31, "other_bonds_since_the_reactants": "N111–H117 and H112–F114 formed, and N111–H112 parted"}, {"state": "the path's start", "is": "a minimum", "energy_eV": -1.29, "lengths_Å": {"Si81–F114": 3.6, "O116–H115": 1.47, "O85–H117": 1.94, "F114–H115": 0.99, "O116–H117": 0.97, "Si81–O85": 1.65}}, {"state": "saddle 1", "is": "a saddle", "energy_eV": -0.38, "lengths_Å": {"Si81–F114": 1.75, "O116–H115": 0.98, "O85–H117": 1.25, "F114–H115": 1.76, "O116–H117": 1.18, "Si81–O85": 1.79}, "angles_deg": {"H115–F114–Si81": 128, "O85–Si81–F114": 83, "F114–H115–O116": 126, "H117–O116–H115": 95, "O116–H117–O85": 175, "Si81–O85–H117": 112}, "stiff_vibrations_per_cm": [1337, 1597, 1612, 1796, 3257, 3520, 3530, 3618], "bonded_neighbours_Å": {"Si81": "O78 1.64, O57 1.73, O85 1.79, N111 1.73, F114 1.75", "O85": "H117 1.25, Si61 1.65, Si81 1.79", "F114": "Si81 1.75", "H115": "O116 0.98", "O116": "H115 0.98, H118 0.99, H117 1.18", "H117": "O116 1.18, O85 1.25"}, "bader_charges_e": {"Si81": 3.23, "O85": -1.55, "F114": -0.86, "H115": 0.72, "O116": -1.33, "H117": 0.66}, "gap_eV": {"r²SCAN+rVV10": 5.31, "HSE06-D3(BJ)": 6.16}, "dipole_e_Å": 0.25}, {"state": "intermediate 1", "is": "a minimum", "energy_eV": -0.4, "lengths_Å": {"Si81–F114": 1.7, "O116–H115": 0.97, "O85–H117": 1.07, "F114–H115": 1.97, "O116–H117": 1.45, "Si81–O85": 1.86}}, {"state": "saddle 2", "is": "a saddle", "energy_eV": -0.31, "lengths_Å": {"Si81–F114": 1.62, "O116–H115": 0.96, "O85–H117": 1.0, "F114–H115": 2.46, "O116–H117": 1.64, "Si81–O85": 2.22}, "angles_deg": {"H115–F114–Si81": 136, "O85–Si81–F114": 72, "F114–H115–O116": 98, "H117–O116–H115": 105, "O116–H117–O85": 173, "Si81–O85–H117": 104}, "stiff_vibrations_per_cm": [1348, 1570, 1613, 3033, 3539, 3595, 3622, 3827], "bonded_neighbours_Å": {"Si81": "F114 1.62, O78 1.63, O57 1.65, O85 2.22, N111 1.74", "O85": "H117 1.00, Si61 1.62, Si81 2.22", "F114": "Si81 1.62", "H115": "O116 0.96", "O116": "H115 0.96, H118 0.97", "H117": "O85 1.00"}, "bader_charges_e": {"Si81": 3.22, "O85": -1.52, "F114": -0.85, "H115": 0.65, "O116": -1.3, "H117": 0.71}, "gap_eV": {"r²SCAN+rVV10": 5.46, "HSE06-D3(BJ)": 6.36}, "dipole_e_Å": 0.09}, {"state": "the path's end", "is": "a minimum", "energy_eV": -0.36, "lengths_Å": {"Si81–F114": 1.59, "O116–H115": 0.96, "O85–H117": 0.99, "F114–H115": 2.97, "O116–H117": 1.71, "Si81–O85": 2.74}, "stiff_vibrations_per_cm": [1565, 1623, 3310, 3523, 3598, 3607, 3837], "bonded_neighbours_Å": {"Si81": "F114 1.59, O57 1.62, O78 1.63, N111 1.72", "O85": "H117 0.99, Si61 1.59", "F114": "Si81 1.59", "H115": "O116 0.96", "O116": "H115 0.96, H118 0.97", "H117": "O85 0.99"}, "bader_charges_e": {"Si81": 3.21, "O85": -1.5, "F114": -0.84, "H115": 0.65, "O116": -1.31, "H117": 0.7}, "gap_eV": {"r²SCAN+rVV10": 5.81, "HSE06-D3(BJ)": 6.71}, "dipole_e_Å": 0.1}, {"state": "the surface after the step", "is": "a minimum", "lengths_Å": {"Si81–F114": 1.6, "O85–H117": 0.96, "Si81–O85": 3.34}, "stiff_vibrations_per_cm": [1565, 3513, 3584, 3782], "bonded_neighbours_Å": {"Si81": "F114 1.60, O57 1.61, O78 1.62, N111 1.71", "O85": "H117 0.96, Si61 1.60", "F114": "Si81 1.60", "H117": "O85 0.96"}, "bader_charges_e": {"Si81": 3.21, "O85": -1.51, "F114": -0.84, "H117": 0.71}, "gap_eV": {"r²SCAN+rVV10": 6.24, "HSE06-D3(BJ)": 7.21}, "band_edges_from_the_vacuum_eV": {"r²SCAN+rVV10": {"highest_filled": -7.64, "lowest_empty": -1.4}, "HSE06-D3(BJ)": {"highest_filled": -8.44, "lowest_empty": -1.24}}, "dipole_e_Å": 0.08}, {"state": "the leaving gas", "is": "a molecule of H₂O", "lengths_Å": {"O116–H115": 0.96}, "stiff_vibrations_per_cm": [1636, 3787, 3891], "bonded_neighbours_Å": {"H115": "O116 0.96", "O116": "H115 0.96, H118 0.96"}, "bader_charges_e": {"H115": 0.62, "O116": -1.25}, "homo_lumo_gap_eV": {"r²SCAN+rVV10": 7.19, "HSE06-D3(BJ)": 7.96}}]}, "structures": {"about": "Positions in Å of the reacting groups and the atoms that hold them, with the vacuum along +z. The minima and saddles are r²SCAN+rVV10's. The slab is periodic in its plane, so two bonded atoms may be printed a cell apart.", "the path's start": "O57 5.28 11.20 11.65; Si61 7.37 14.04 11.85; O78 3.76 13.26 12.34; Si81 5.01 12.33 12.77; O85 6.31 13.34 12.87; N111 4.58 11.59 14.24; F114 3.38 14.12 15.44; H115 4.24 14.60 15.30; O116 5.63 15.04 15.10; H117 6.01 14.51 14.39; H118 5.85 15.96 14.89", "saddle 1": "O57 5.39 11.43 11.73; Si61 7.40 14.01 11.79; O78 3.71 13.21 12.38; Si81 4.93 12.38 13.10; O85 6.40 13.39 12.95; N111 4.52 11.02 14.08; F114 4.68 13.33 14.55; H115 5.69 14.61 15.19; O116 6.61 14.81 14.91; H117 6.57 14.12 13.94; H118 6.69 15.77 14.67", "saddle 2": "O57 5.42 11.32 11.79; Si61 7.43 14.13 11.78; O78 3.63 13.07 12.50; Si81 4.73 12.03 13.11; O85 6.31 13.56 12.82; N111 3.91 10.71 13.88; F114 5.16 12.61 14.57; H115 5.64 14.83 15.52; O116 6.44 15.01 15.02; H117 6.34 14.05 13.69; H118 6.46 15.97 14.84", "the path's end": "O57 5.26 11.13 11.81; Si61 7.45 14.25 11.77; O78 3.53 12.88 12.55; Si81 4.54 11.74 13.13; O85 6.29 13.82 12.77; N111 3.69 10.56 14.04; F114 5.40 12.28 14.36; H115 5.35 15.00 15.54; O116 6.22 15.10 15.13; H117 6.28 14.18 13.69; H118 6.30 16.03 14.87"}, "notes_on_the_results": {"doubts": ["By the adsorbed complex, N111–H112 parted too. The equation doesn't show that, and the energies include it."]}, "run_times": ["relaxations with the learned potential PET-MAD and D3(BJ) (113 atoms): 50 s on 8 vCPUs (Intel Xeon).", "search for the lowest product with the learned potential PET-MAD and D3(BJ) (115 atoms): 681 s on 16 vCPUs (AMD EPYC).", "search for the step's paths with the learned potential PET-MAD and D3(BJ) (118 atoms): 3,450 s on 16 vCPUs (Intel Xeon).", "starts for a second search with the learned potential PET-MAD and D3(BJ) (118 atoms): 348 s on 8 vCPUs (AMD EPYC).", "searches for saddles and their ends with a learned potential, and not DFT (118 atoms): 250 s on one shared H100.", "single points on a second search's paths with the learned potential PET-MAD and D3(BJ) (118 atoms): 200 s on 4 vCPUs (AMD EPYC).", "search for adsorbed complexes with the learned potential PET-MAD and D3(BJ), 3 runs (118 atoms): 906 to 1,156 s each on 16 vCPUs (AMD EPYC, Intel Xeon).", "single points of a molecule or a capped cluster in HSE06-D3(BJ), ωB97M-V, r²SCAN+rVV10, in a triple-zeta basis, in PySCF, 9 runs (2 to 18 atoms): 9 to 121 s each on 8 vCPUs (AMD EPYC).", "CCSD(T) of a molecule or a capped cluster in a triple-zeta basis, with MP2 in a quadruple-zeta one, in PySCF, 4 runs (2 to 13 atoms): 6 to 136 s each on 8 vCPUs (AMD EPYC).", "CCSD(T) of a molecule or a capped cluster in a triple-zeta basis, with MP2 in a quadruple-zeta one, in PySCF, 5 runs (15 to 18 atoms): 146 to 507 s each on 16 vCPUs (AMD EPYC, Intel Xeon)."]}